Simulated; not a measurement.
{"formula": "TiCoRuGe", "space_group": "F-43m", "property": "magnetocrystalline anisotropy and orbital moments", "method": {"name": "r²SCAN with spin–orbit coupling, in the projected form, by second variation, summed by tetrahedra", "program": "dft", "known_error": "On 20 ferromagnetic metals in our tests, given their measured structures and orders, it had the measured easy direction for 16 and the anisotropy constant within a factor of two for 10, but another order can reverse its sign. r²SCAN has no unique form for spins that can tilt. On 60 random magnets with small cells, in the DFT code but with smearing, older PAW data and coarser k-meshes, the spin–orbit part in its multicollinear form, which we trust less, differed from the projected form's by a median of 21%, and had the other sign for 6. In the projected form, second variation came within 10% of self-consistent runs for 56 of the 58 of those that had both."}, "notes": ["The anisotropy is for 0 K, and includes the dipolar energy. We haven't tested the orbital moments against measurements.", "The remaining notes are on the crystal's structure and ground state.", "r²SCAN puts the magnetic metals Cr, Fe and Co too low in energy beside many of their compounds, so one that has been made can seem unstable, most of all where that element is among its competing phases.", "r²SCAN can give a metal moments that are too large, or that the real one lacks, and can choose the wrong order."], "values": {"anisotropy_constant_MJ_per_m3": -0.19, "anisotropy_energy_meV_per_magnetic_atom": -0.062, "easy_plane_at_right_angles_to": "c", "direction_is_clear_of_the_k_point_error": true, "orbital_moments_μB": {"spins along c": {"Co": 0.04, "Ru": 0.004}, "spins along a": {"Co": 0.038, "Ru": 0.004}}}, "structure": {"cell": {"a": 5.949}, "sites": [["Ti", "4a", 0, 0, 0], ["Co", "4c", 0.25, 0.25, 0.25], ["Ru", "4d", 0.75, 0.75, 0.75], ["Ge", "4b", 0.5, 0.5, 0.5]], "relaxed_in": "r²SCAN", "starting_structure": "a calculated one from the Open Quantum Materials Database"}, "ground_state": {"method": "r²SCAN", "program": "dft", "energy_above_hull_meV_per_atom": 86, "magnetic_order": "antiferromagnetic"}, "notes_on_the_results": {"notes": ["In the calculated order, spins are opposed in 2/3 of the Co–Co pairs at 4.21 Å and in none at 5.95 Å. The real crystal's pattern can be another.", "Spin–orbit coupling is added to the collinear state by second variation. In r²SCAN the spin moments within atomic spheres are Co ±1.34, Ru ±0.13 μB.", "The spins lie in the plane at right angles to c. Along c they cost 0.062 meV per magnetic atom more, so K = −0.188 MJ/m³, to within about 0.009 from the k-points and how they are summed. The order has less symmetry than the crystal, and this is for the domain whose spins are reversed by the shortest step along [011] and kept by that along [110].", "In meV per magnetic atom, the energy along a less that along c is made of −0.056 from spin–orbit coupling in second variation with smearing, +0.002 from removing the smearing and −0.007 from the dipolar fields between the atoms (without a sample's shape). Half the change in each element's spin–orbit energy is Ti −0.008, Co −0.082, Ru +0.023, Ge +0.013. That splits what two elements cause together equally between them, and would add up to the first part if second order were exact.", "Orbital moments are means over a site's atoms, projected on orthogonalised (Löwdin) atomic orbitals, in second variation, and positive where parallel to the atom's spin.", "The dipolar part is summed over the spin density of the run without spin–orbit coupling. It leaves out each atom's field on itself, taking an atom to be all the points that lie nearest to it.", "In its projected form, r²SCAN sees the spin density only along the direction that is being tested, so a tilt of the spins away from that direction has no exchange field.", "The finest k-mesh has 4,536 points. The directions' energies are summed on it by tetrahedra, which have no smearing but converge more slowly with the k-mesh. The density, the spin and orbital moments and the elements' shares have a Gaussian smearing of 0.1 eV. The PAW data and the cutoff, of 561 eV, are the defaults of the DFT code."]}, "run_times": {"this_property": ["r²SCAN single point (8 atoms, 567 k-points, spin-polarised): 34 s on 4 vCPUs (Intel Xeon).", "NumPy and SciPy, dipolar sum over the spin density: 4 s on 4 vCPUs (Intel Xeon).", "r²SCAN single point with force-theorem magnetic anisotropy, continued from the converged state (8 atoms, 567 k-points, 4,536-point k-mesh for the non-self-consistent bands, spin-polarised): 6.8 min on 4 vCPUs (Intel Xeon).", "Together these used 30 vCPU-minutes."]}}